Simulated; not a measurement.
{"formula": "(O2)SnF5", "space_group": "C2", "property": "magnetic ordering temperature, exchange couplings and magnons", "method": {"name": "r²SCAN linear response, with a classical Monte Carlo", "program": "The DFT code and UppASD 6.0.2", "known_error": "Our tests had too few crystals with such spins to give its error."}, "notes": ["These values belong to the calculated collinear order, which may well not be the real one, and another order would have others.", "The spins are turned slightly, with all the electrons free to relax, and the energy is mapped on E = −Σ J e·e over pairs of unit vectors, so a positive J favours parallel spins.", "The response is on a k-mesh of 196 points, with 92 empty bands and a smearing of 0.05 eV.", "The Curie–Weiss temperature is much rougher than an ordering temperature, and can have the wrong sign where couplings compete.", "With the same couplings, quantum spins S would have mean-field and Curie–Weiss temperatures (S + 1)/S times as large as these classical ones.", "An element's sites are numbered as they come in the structure.", "The values leave out spin–orbit coupling.", "The remaining notes are on the crystal's structure and ground state.", "Where the moments lie on non-metals, the gap in r²SCAN+rVV10 can be far narrower than a hybrid functional's.", "r²SCAN+rVV10 can choose the wrong magnetic order, or give one to a crystal that really has none."], "caution": "Some of these results are doubtful; see the notes after them.", "values": {"curie_temperature_K": null}, "structure": {"cell": {"a": 9.008, "b": 4.094, "c": 6.628, "beta": 117.82}, "sites": [["Sn", "2a", 0, 0, 0], ["O", "2b", 0, 0.5297, 0.5], ["O", "2b", 0, 0.8076, 0.5], ["F", "2a", 0, 0.4984, 0], ["F", "4c", 0.1397, -0.0063, 0.843], ["F", "4c", 0.1917, 0.9956, 0.2969]], "relaxed_in": "r²SCAN+rVV10", "starting_structure": "a calculated one from the Alexandria database"}, "ground_state": {"method": "r²SCAN+rVV10", "program": "dft", "energy_above_hull_meV_per_atom": 0, "magnetic_order": "ferromagnetic", "kind_of_order_is_decided_in_this_method": false}, "notes_on_the_results": {"notes": ["None of the figures below is given as a value, since its spins lie on molecules or small clusters, whose atoms turn together, and the model takes each atom for a spin of its own.", "In this calculation it is an insulator. Its spins are O1 0.50 and O2 0.49 μB, with what they induce around them.", "The chief couplings in meV, each with the first atom's number of such neighbours: O1–O2 +185.1 (1 at 1.14 Å), −0.07 (1 at 2.96 Å), +0.06 (2 at 5.52 Å); O1–O1 −0.07 (2 at 4.09 Å), +0.05 (2 at 6.63 Å); O2–O2 −0.06 (2 at 4.09 Å).", "All of one atom's couplings add up to: O1 +185, O2 +185 meV. The model fades them out between 7 and 14 Å, and each sum is of the faded ones, though the chief couplings are given whole.", "This order isn't quite stable in the model, but cooling it in UppASD finds nothing that is lower by a thousandth of its energy.", "In a classical Monte Carlo (UppASD) it is disordered even at a twenty-fifth of the 717 K of mean field, so no ordering temperature or magnons are given. Its couplings of over a twentieth of the strongest join the spins only into small groups. The Curie–Weiss temperature is +716 K.", "The remaining notes are on the crystal's structure and ground state.", "The magnetic order is undecided, since the lowest states are too close to rank with confidence."]}, "run_times": {"this_property": ["r²SCAN single point (8 atoms, 160 k-points, spin-polarised, light settings): 17 s on 4 vCPUs (AMD EPYC).", "r²SCAN single point with exchange couplings (8 atoms, 196 k-points, spin-polarised): 4.1 min on 4 vCPUs (AMD EPYC).", "UppASD, classical Heisenberg Monte Carlo temperature scan with the model's ground state and spin waves (2 spins and 225 couplings per cell, supercells of some thousands of spins): 11 s on 16 vCPUs (Intel Xeon).", "Together these used 21 vCPU-minutes."]}}